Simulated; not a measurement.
{"formula": "Ba2TiSi2O8", "space_group": "P4bm", "property": "point defect", "of": {"defect": "O vacancy", "site": ["O", "2a", 0, 0, 0.7833]}, "method": {"name": "HSE06 supercell at one k-point, with the atoms held where r²SCAN left them after a search in PBEsol, and corrected for its size", "program": "VASP 6.6.1, with our DFT code for the band gap and the permittivities, and pydefect 0.10.1 for the correction", "known_error": "Seven anion vacancies' levels were 0.5 eV from measured ones on average."}, "notes": ["Only the nearest neighbours are listed, so longer bonds may be left out.", "In such a compound of Ti, HSE06's gap may be too wide as well as too narrow, and the levels' depths err with it.", "The remaining notes are on the crystal's structure and ground state.", "In a wide-gap oxide of Ti, V, Nb, Ta, Mo or W, the gap in r²SCAN is typically 0 to 15% below the measured edge of absorption, by our tests."], "caution": "Some of these results are doubtful; see the notes after them.", "structure": {"cell": {"a": 8.552, "c": 5.214}, "sites": [["Ba", "4c", 0.1731, 0.6731, 0], ["Ti", "2a", 0, 0, 0.4596], ["Si", "4c", 0.3719, 0.8719, 0.4831], ["O", "2a", 0, 0, 0.7833], ["O", "2b", 0.5, 0, 0.3673], ["O", "4c", 0.3736, 0.8736, 0.7884], ["O", "8d", 0.0772, 0.2073, 0.3518]], "relaxed_in": "r²SCAN", "starting_structure": "a measured one from the Crystallography Open Database"}, "values": {"host_band_gap_eV": 5.85, "stable_charges": [2, 1, 0], "further_charges_may_be_stable": true, "transition_levels": [{"charges": "+2/+1", "above_valence_band_eV": 3.78, "below_conduction_band_eV": 2.07}, {"charges": "+1/0", "above_valence_band_eV": 4.83, "below_conduction_band_eV": 1.02}]}, "ground_state": {"method": "r²SCAN", "program": "our DFT code", "energy_above_hull_meV_per_atom": 0, "magnetic_order": "none"}, "notes_on_the_results": {"notes": ["Charges from +2 to 0 were calculated, in a supercell of 52 atoms whose images lie 10.0 Å apart. There, at one mean-value k-point, away from Γ, VASP relaxed eight defect structures with PBEsol, and then, with r²SCAN, the best at each charge that the defect held. A relaxation stops, often at its first step in the second functional, once it is predicted to gain under 4 meV more in the first or 8 meV in the second, and that gain is counted. One that runs out of steps may have up to 50 meV left. The size correction (after Kumagai and Oba) uses a static permittivity of 8.1 to 16.4 by axis. Of three sites it is on the one that is lowest at a charge of +2, by 2.89 and 4.59 eV in PBEsol. Its other charges were started only there, and on another site its levels may differ. Of the four sites that O has, only three were calculated.", "VASP then ran HSE06 on three of the defect's structures and on the perfect cell, with the atoms held. Those are the states that were stable in r²SCAN or might become so, and the hybrid hasn't tested any other charge. The valence-band top is the perfect cell's highest level, moved by r²SCAN's step from its k-point to the true top, and the gap of 5.8 eV is HSE06's by our DFT code.", "As the Fermi level rises through the gap, the defect's charge goes from +2 to +1, then 0. (+2/+1) lies 3.78 eV above the valence-band top and 2.07 eV below the conduction-band bottom. (+1/0) lies 4.83 eV above the valence-band top and 1.02 eV below the conduction-band bottom. No negative state was found to be stable in the gap.", "Counting from the valence-band top, the study from r²SCAN's energies, in the same gap, has (+2/+1) at 3.96 eV; (+1/0) at 4.88 eV.", "At a charge of +2, one Ti atom nearby moves 1.3 Å away from the site, and then has 5 O at 1.90 Å. At a charge of +1, with one unpaired electron and 69% of the atoms' spin on one Ti, one Ti atom nearby moves 1.3 Å away from the site, and then has 5 O at 1.87 to 1.95 Å. At a charge of 0, its nearest Ti (at first 1.69 Å away) moves about 0.25 Å outwards.", "At a charge of +1, HSE06 leaves a force of 2.5 eV/Å, net of any in the perfect cell, on an atom, so that state might gain up to some tenths of an eV by relaxing.", "No run was made at a negative charge, since the search stops where PBEsol shows no level of the defect's own for more electrons, so such a state isn't ruled out."]}, "run_times": {"this_property": ["Our DFT code, r²SCAN single point (26 atoms, 24 k-points): 9 s on 4 vCPUs (Intel Xeon 6975P-C).", "Our DFT code, HSE06 single point with band energies (26 atoms, 16 k-points, bands at 5 k-points): 2.0 min on 16 vCPUs (AMD EPYC).", "Our DFT code, r²SCAN single point with band energies (26 atoms, 54 k-points, bands at 4 k-points): 25 s on 4 vCPUs (Intel Xeon 6975P-C).", "Our DFT code, r²SCAN DFPT Γ-point phonons, permittivity and Born charges with their ground state (26 atoms, 24 k-points, further k-points of its own for the field's response): 98 s on 16 vCPUs (AMD EPYC).", "pydefect, finite-size charge corrections, 10 runs: 2 s each on 4 vCPUs, summing to 20 s.", "Its runs, timed or not, include those on the perfect crystal, and the semilocal search for the defect's structures."]}}